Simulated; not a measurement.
{"formula": "LaAu", "space_group": "Pnma", "property": "optical response and colour of a metal", "method": {"name": "r²SCAN", "program": "dft", "known_error": "In our tests on 21 metals, its reflectance near 633 nm missed the measured one by 4 percentage points in the median, but by 19 to 28 in copper, TiN and AuAl₂, and in an earlier test by 38 in VN."}, "notes": ["The spectrum is that of independent particles, without local fields or spin–orbit coupling. The free electrons' damping isn't calculated, but taken as 0.1 eV. The transitions between bands are smeared by 0.1 eV, and their lifetimes, which would smooth peaks and dips, are left out.", "A reflectance is a flat surface's at normal incidence, and the colour is that of its mirror reflection in daylight. They and ε are means over polarisations. The film is free-standing and has that mean ε, and the sunlight is AM1.5G. The sphere is far smaller than the wavelength, and a value for a range is a mean over photon energy. The dip is the lowest clear local minimum from 390 to 750 nm, and its place is only rough.", "r²SCAN puts the filled d bands of Au too high, so any transitions from them begin too low, in a true metal by some tenths of an eV. r²SCAN misplaces the f levels of La, so the transitions from or to them are unreliable.", "The lowest plasmon is taken as the first energy at which ε₁ rises through zero with an ε₂ under 2, or under 5 if that zero is sharp. The strongest peak of energy loss can lie far higher. Over 8 eV ε₁ often grazes zero, so the plasmon can be many eV wide, and another zero could have counted. Its energy hasn't been tested against measurement."], "values": {"unscreened_plasma_energy_of_free_electrons_eV": 2.79, "least_unscreened_plasma_energy_over_polarisations_eV": 2.53, "polarisation_of_plasmon_and_onset": "along c", "lowest_plasmon_eV": 11.28, "interband_onset_eV": null, "reflectance_percent": {"450 nm": 42, "550 nm": 59, "633 nm": 61, "650 nm": 61}, "permittivity_at_633_nm": {"ε1": -7.4, "ε2": 14}, "dip_in_reflectance": {"wavelength_nm": 410, "reflectance_percent": 31}, "interband_ε2": {"0.5 eV": 81, "0.75 eV": 48, "1 eV": 43, "1.25 eV": 35, "1.5 eV": 22, "2 eV": 13, "3 eV": 5.4, "5 eV": 6.3}, "plasmonic_quality_−ε1/ε2_at_633_nm": 0.54, "colour_CIELAB": {"L*": 81, "a*": -5, "b*": 16, "C*": 17}, "sunlight_absorbed_by_an_opaque_piece_percent": 39, "daylight_through_a_10_nm_film_percent": 37, "width_of_hyperbolic_range_eV": 0.0, "absorption_of_a_small_sphere_in_water_um2_per_um3": {"400 to 700 nm": 29, "700 to 1350 nm": 5.2}, "mean_interband_ε2_from_800_to_2500_nm": 43}, "structure": {"cell": {"a": 7.648, "b": 4.872, "c": 5.929}, "sites": [["La", "4c", 0.1872, 0.25, 0.1456], ["Au", "4c", 0.0407, 0.25, 0.6506]], "relaxed_in": "r²SCAN", "starting_structure": "a calculated one from the Materials Project"}, "ground_state": {"method": "r²SCAN", "program": "dft", "energy_above_hull_meV_per_atom": 0, "magnetic_order": "none"}, "notes_on_the_results": {"notes": ["The free electrons' plasma energy is 2.79 eV (2.8 along a, 2.5 along b and 3.0 along c). The plasmon is given for light polarised along c, where the crystal conducts best. That polarisation's ε₁ first rises through zero at 3.06 eV, but with an ε₂ of 6.7 that is too damped to count as a plasmon. The lowest zero that is sharp, or has little loss, is the plasmon at 11.28 eV.", "Up to 8 eV, the mean ε₂ of the transitions between bands has local peaks of 7.7 at 3.4 eV and 7.4 at 5.6 eV. For light polarised along c, the ε₂ of the transitions between bands is already over 1 at 0.3 eV, the lowest energy that is looked at, so no onset is given. A clear window, in which it stays under 1 just above the plasmon, is looked for only where the plasmon lies under 5 eV.", "At 633 nm, by axis, ε is −9.7 + 11i along a, −3.5 + 13i along b and −9.2 + 17i along c. Depending on the polarisation, it reflects 66% along a, 53% along b and 64% along c, a contrast of 13 points.", "Between 0.5 and 5 eV, a small sphere of it in water absorbs with its most prominent peak at 2.76 eV, where its cross-section for each volume is 48 μm² per μm³ and ε is −2.9 + 5.5i for the polarisation that absorbs most. By 5 eV that cross-section has risen further, to 61. The sphere's plasmon needs ε₁ near −3.5 and a small ε₂.", "From 3.35 eV to 4.24 eV, ε₁ is negative for one polarisation and positive for another, and that is the widest of several such stretches. But to count as hyperbolic it has to be larger in size than ε₂ in both, and no such range is 0.05 eV wide. Within that stretch it comes nearest at 3.64 eV, where ε is 1.2 + 6.1i along a, 3.7 + 7.9i along b and −2.9 + 7.0i along c."]}, "run_times": {"this_property": ["r²SCAN single point with independent-particle optics (8 atoms, 280 k-points, 109 empty bands): 38 min on 4 vCPUs (AMD EPYC)."]}}